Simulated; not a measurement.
{"material": "amorphous Ga₀.₅Si₀.₅O₁.₀₇N₀.₄₆ on monolayer MoS₂", "family": "amorphous insulators on monolayer channels", "design": {"channel": "MoS2", "host": "Si", "guest": "Ga", "share": 0.5, "nitrogen": 0.3}, "what": "one cell of amorphous Ga₀.₅Si₀.₅O₁.₀₇N₀.₄₆", "formula": "Ga25N23O53Si25", "method": "Quenched from the melt with the learned potential PET-MAD, which also gave the vibrations, and relaxed with its cell in r²SCAN (our DFT code). The gap with vibrations is from one snapshot, so its difference from the gap at rest is noisy. A gap is at Γ. It passes over one filled level for every 20 anions, and up to as many empty ones that are spread over fewer than ten atoms. The optical permittivity is from r²SCAN in VASP.", "check_against_measurements": {"summary": "This method failed its check, against 20 barriers for holes by photoemission on MoS₂ and WS₂ of one or more layers. A change of insulator was 1.31 eV off (root mean square), where 0.5 was allowed and predicting no change gives 1.28. The values were 1.0 eV off, and the worst, one each of TiO₂ and ZnO, 2.5 eV. Three changes of channel on silica were 0.95 eV off, against 0.57. Six conduction edges by internal photoemission were from 0.4 eV too low to 1.4 eV too high. These figures are from before hydrogen was tethered to the anions in the melt. The channel's gap, which the barrier for electrons subtracts, is unchecked, as are the density, the permittivity and the bonds.", "properties": {}}, "caveats": ["By our own rule, a cell is partly crystallised if its cations' strongest Bragg peak is over half a perfect crystal's. Glassy ones have 0.15 to 0.4 of it, and some lie between.", "The hybrid's gaps of these glasses can miss those of real films by about 2 eV either way. Silica's is 9.9 eV against a measured 8.9 (Afanas'ev and Stesmans, 2000)."], "quench_ps": 14.4, "partly_crystallised": false, "density_g_cm3": 3.451, "optical_permittivity_zz": 3.001, "gap_ev": {"r2scan": 2.857, "hse06": 3.908, "dielectric_dependent_pbe0": 5.424, "dielectric_dependent_pbe0_with_vibrations": 5.32}, "cations": {"Ga": {"anions_around": 3.92, "median_bond_angstrom": 1.889}, "Si": {"anions_around": 4.0, "median_bond_angstrom": 1.642}}, "largest_force_left_ev_angstrom": 0.037, "structure_from_learned_potential": {"lattice_angstrom": [[12.049, 0.0, 0.0], [0.0, 12.049, 0.0], [0.0, 0.0, 12.049]], "sites_fractional": [["Ga", 0.2059, 0.4989, 0.8836], ["Si", 0.2388, 0.9532, 0.5965], ["Si", 0.8541, 0.7899, 0.5654], ["O", 0.5664, 0.5577, 0.9889], ["O", 0.3481, 0.5309, 0.8542], ["O", 0.5937, 0.8573, 0.0141], ["Ga", 0.1355, 0.9606, 0.9192], ["O", 0.1769, 0.7662, 0.4242], ["N", 0.0192, 0.919, 0.2066], ["O", 0.9531, 0.035, 0.9881], ["Si", 0.2301, 0.6197, 0.1024], ["Si", 0.3718, 0.2515, 0.886], ["O", 0.7216, 0.3763, 0.9435], ["N", 0.1719, 0.0666, 0.5461], ["Si", 0.3597, 0.9943, 0.8225], ["Si", 0.7582, 0.4159, 0.8237], ["Ga", 0.5704, 0.835, 0.7473], ["O", 0.4814, 0.4673, 0.6982], ["Si", 0.4449, 0.1957, 0.4585], ["O", 0.4931, 0.7904, 0.2031], ["Si", 0.1647, 0.3941, 0.6472], ["Si", 0.3372, 0.0456, 0.042], ["N", 0.6113, 0.5601, 0.5352], ["Ga", 0.5812, 0.4254, 0.4531], ["N", 0.1542, 0.2847, 0.1249], ["N", 0.6975, 0.7783, 0.841], ["O", 0.5251, 0.8804, 0.4008], ["O", 0.1995, 0.0921, 0.3146], ["Si", 0.7934, 0.7507, 0.1599], ["N", 0.5787, 0.2612, 0.1353], ["N", 0.5649, 0.458, 0.3046], ["Si", 0.0851, 0.7725, 0.5179], ["N", 0.0543, 0.0468, 0.7896], ["O", 0.4103, 0.9367, 0.064], ["O", 0.7767, 0.8414, 0.2714], ["Si", 0.1586, 0.6369, 0.6847], ["O", 0.0875, 0.2283, 0.4447], ["N", 0.3632, 0.1102, 0.9133], ["N", 0.1314, 0.5025, 0.7408], ["O", 0.364, 0.1322, 0.1428], ["O", 0.6102, 0.6903, 0.3516], ["Ga", 0.9889, 0.494, 0.8376], ["Si", 0.7215, 0.1117, 0.8197], ["O", 0.7394, 0.7573, 0.5048], ["O", 0.6262, 0.1772, 0.8839], ["Si", 0.7117, 0.8732, 0.9498], ["Ga", 0.8214, 0.429, 0.4195], ["Ga", 0.6329, 0.5175, 0.676], ["N", 0.723, 0.5555, 0.798], ["Ga", 0.613, 0.2827, 0.991], ["Ga", 0.998, 0.9482, 0.6763], ["Si", 0.4191, 0.3532, 0.6547], ["O", 0.0464, 0.217, 0.9296], ["O", 0.9124, 0.7037, 0.2016], ["O", 0.0954, 0.4222, 0.5365], ["O", 0.0845, 0.426, 0.9512], ["O", 0.9495, 0.3773, 0.3765], ["O", 0.3123, 0.2142, 0.4599], ["Ga", 0.1485, 0.8686, 0.1346], ["O", 0.3972, 0.6962, 0.3867], ["O", 0.0733, 0.655, 0.583], ["Ga", 0.944, 0.9038, 0.0651], ["Ga", 0.8272, 0.6808, 0.7994], ["O", 0.7207, 0.0279, 0.4339], ["O", 0.1626, 0.6265, 0.977], ["O", 0.274, 0.9098, 0.8791], ["Ga", 0.3971, 0.6008, 0.7225], ["Ga", 0.945, 0.8196, 0.2963], ["N", 0.2881, 0.6491, 0.6301], ["Ga", 0.6189, 0.644, 0.8846], ["Ga", 0.5215, 0.1345, 0.1962], ["N", 0.7782, 0.5655, 0.3737], ["O", 0.585, 0.9043, 0.6061], ["O", 0.8873, 0.3976, 0.7937], ["O", 0.3994, 0.2627, 0.7533], ["Si", 0.2136, 0.393, 0.2049], ["O", 0.2217, 0.7394, 0.1577], ["Si", 0.5235, 0.8955, 0.1225], ["O", 0.3447, 0.3766, 0.2029], ["Ga", 0.4346, 0.4958, 0.9798], ["Ga", 0.6634, 0.2544, 0.6108], ["N", 0.0645, 0.8336, 0.9784], ["Si", 0.1297, 0.3019, 0.9877], ["Si", 0.9662, 0.1179, 0.8871], ["O", 0.9565, 0.7891, 0.4617], ["O", 0.6826, 0.3667, 0.717], ["Ga", 0.667, 0.5592, 0.2534], ["O", 0.7176, 0.3392, 0.4875], ["Ga", 0.3098, 0.7371, 0.5001], ["Ga", 0.15, 0.1333, 0.6872], ["O", 0.3518, 0.5767, 0.074], ["Ga", 0.1952, 0.1397, 0.1735], ["N", 0.1975, 0.0167, 0.0654], ["Ga", 0.7307, 0.0044, 0.5812], ["O", 0.4777, 0.0723, 0.505], ["O", 0.4569, 0.3389, 0.949], ["N", 0.8072, 0.836, 0.0454], ["O", 0.7276, 0.9874, 0.8783], ["Si", 0.4966, 0.7621, 0.3335], ["O", 0.1345, 0.2785, 0.7062], ["O", 0.1705, 0.5143, 0.1617], ["Si", 0.6904, 0.6417, 0.4532], ["O", 0.4778, 0.9418, 0.7985], ["O", 0.2874, 0.0308, 0.7086], ["O", 0.1668, 0.3896, 0.3308], ["N", 0.6986, 0.1202, 0.677], ["Si", 0.0729, 0.3582, 0.4192], ["N", 0.1203, 0.87, 0.6166], ["O", 0.25, 0.3118, 0.9153], ["N", 0.8582, 0.9194, 0.6204], ["Ga", 0.6763, 0.9527, 0.3164], ["O", 0.8499, 0.1592, 0.837], ["O", 0.8785, 0.6986, 0.6577], ["Ga", 0.4919, 0.352, 0.2252], ["O", 0.4925, 0.2144, 0.3346], ["O", 0.7021, 0.6551, 0.144], ["O", 0.516, 0.6873, 0.7626], ["N", 0.3529, 0.8864, 0.5477], ["Si", 0.4815, 0.9376, 0.5194], ["O", 0.2972, 0.3955, 0.6176], ["Si", 0.0697, 0.7108, 0.9106], ["Si", 0.1944, 0.1478, 0.4348], ["N", 0.5856, 0.9955, 0.1998], ["O", 0.1378, 0.7168, 0.792], ["N", 0.5043, 0.2997, 0.548], ["N", 0.951, 0.6369, 0.8863]]}, "structure_after_r2scan": {"lattice_angstrom": [[12.109, 0.011, -0.065], [0.011, 12.038, 0.068], [-0.065, 0.068, 11.935]], "sites_fractional": [["Ga", 0.2062, 0.5013, 0.8852], ["Si", 0.2373, 0.9548, 0.5963], ["Si", 0.8528, 0.7893, 0.5659], ["O", 0.5685, 0.5471, 0.9915], ["O", 0.3481, 0.5272, 0.8548], ["O", 0.5946, 0.8573, 0.0141], ["Ga", 0.1358, 0.9612, 0.9184], ["O", 0.174, 0.7685, 0.4222], ["N", 0.02, 0.9171, 0.2072], ["O", 0.9539, 0.0375, 0.9894], ["Si", 0.2339, 0.622, 0.1022], ["Si", 0.3717, 0.2505, 0.8865], ["O", 0.7281, 0.3698, 0.9455], ["N", 0.1687, 0.0685, 0.546], ["Si", 0.3596, 0.9937, 0.8227], ["Si", 0.7614, 0.4138, 0.8251], ["Ga", 0.5685, 0.8322, 0.7502], ["O", 0.482, 0.467, 0.6984], ["Si", 0.4437, 0.1964, 0.4595], ["O", 0.4911, 0.7898, 0.2021], ["Si", 0.1661, 0.3965, 0.6469], ["Si", 0.3368, 0.0446, 0.0423], ["N", 0.6118, 0.5607, 0.5362], ["Ga", 0.5814, 0.4269, 0.4528], ["N", 0.1539, 0.2848, 0.1257], ["N", 0.6962, 0.7751, 0.8431], ["O", 0.521, 0.8804, 0.4015], ["O", 0.2022, 0.0916, 0.3154], ["Si", 0.7945, 0.7504, 0.1609], ["N", 0.5817, 0.2601, 0.1374], ["N", 0.563, 0.4591, 0.3021], ["Si", 0.0842, 0.7746, 0.5173], ["N", 0.0535, 0.0484, 0.789], ["O", 0.4101, 0.9355, 0.0623], ["O", 0.7783, 0.841, 0.2719], ["Si", 0.159, 0.6388, 0.6847], ["O", 0.0879, 0.2312, 0.4403], ["N", 0.3636, 0.1092, 0.9131], ["N", 0.1324, 0.5038, 0.7405], ["O", 0.3648, 0.1304, 0.1436], ["O", 0.6079, 0.6913, 0.3509], ["Ga", 0.9905, 0.4956, 0.836], ["Si", 0.7214, 0.1107, 0.8194], ["O", 0.7391, 0.7585, 0.5024], ["O", 0.6276, 0.1751, 0.8856], ["Si", 0.7118, 0.8716, 0.9496], ["Ga", 0.8212, 0.4294, 0.4174], ["Ga", 0.633, 0.5172, 0.6786], ["N", 0.7236, 0.5533, 0.8021], ["Ga", 0.6151, 0.2815, 0.9916], ["Ga", 0.9979, 0.9494, 0.6748], ["Si", 0.4189, 0.3545, 0.6543], ["O", 0.0466, 0.2183, 0.9274], ["O", 0.912, 0.7013, 0.2048], ["O", 0.0961, 0.4243, 0.5349], ["O", 0.0863, 0.4267, 0.951], ["O", 0.9506, 0.3833, 0.3734], ["O", 0.3117, 0.2147, 0.462], ["Ga", 0.1484, 0.8687, 0.1362], ["O", 0.3957, 0.6961, 0.3875], ["O", 0.0723, 0.6566, 0.5824], ["Ga", 0.9445, 0.9051, 0.0643], ["Ga", 0.8258, 0.679, 0.8013], ["O", 0.7178, 0.0259, 0.4344], ["O", 0.1648, 0.629, 0.9765], ["O", 0.2725, 0.9102, 0.8786], ["Ga", 0.3967, 0.5994, 0.7232], ["Ga", 0.9458, 0.8183, 0.2972], ["N", 0.2872, 0.651, 0.6309], ["Ga", 0.6196, 0.6392, 0.8893], ["Ga", 0.5206, 0.1335, 0.1964], ["N", 0.7753, 0.5657, 0.3723], ["O", 0.5827, 0.902, 0.6078], ["O", 0.8895, 0.3989, 0.7923], ["O", 0.3985, 0.2623, 0.7526], ["Si", 0.2156, 0.3926, 0.2035], ["O", 0.224, 0.7403, 0.1593], ["Si", 0.5234, 0.8948, 0.1214], ["O", 0.346, 0.3751, 0.1984], ["Ga", 0.4339, 0.4928, 0.9829], ["Ga", 0.6636, 0.2548, 0.6107], ["N", 0.0645, 0.8347, 0.9785], ["Si", 0.1302, 0.3019, 0.9868], ["Si", 0.9662, 0.1194, 0.8858], ["O", 0.955, 0.7912, 0.4626], ["O", 0.6844, 0.366, 0.7176], ["Ga", 0.6634, 0.5614, 0.2511], ["O", 0.7177, 0.3391, 0.4862], ["Ga", 0.3074, 0.7391, 0.4989], ["Ga", 0.1501, 0.1346, 0.6873], ["O", 0.3558, 0.5821, 0.0733], ["Ga", 0.196, 0.1395, 0.173], ["N", 0.1982, 0.0165, 0.0657], ["Ga", 0.7286, 0.002, 0.583], ["O", 0.4778, 0.0728, 0.5067], ["O", 0.4577, 0.3362, 0.9498], ["N", 0.8088, 0.8362, 0.0455], ["O", 0.7287, 0.9849, 0.8755], ["Si", 0.4943, 0.7625, 0.3343], ["O", 0.1366, 0.2799, 0.7057], ["O", 0.1749, 0.5145, 0.1582], ["Si", 0.6901, 0.6421, 0.4527], ["O", 0.4758, 0.9389, 0.7992], ["O", 0.2874, 0.0325, 0.7079], ["O", 0.1703, 0.3924, 0.3305], ["N", 0.6968, 0.119, 0.6763], ["Si", 0.0738, 0.3619, 0.4164], ["N", 0.1194, 0.8719, 0.6152], ["O", 0.2506, 0.3094, 0.9165], ["N", 0.8572, 0.9178, 0.6225], ["Ga", 0.6772, 0.9505, 0.3156], ["O", 0.8489, 0.1596, 0.836], ["O", 0.8748, 0.6946, 0.6573], ["Ga", 0.493, 0.3506, 0.2245], ["O", 0.4903, 0.214, 0.3345], ["O", 0.7016, 0.6573, 0.1413], ["O", 0.5148, 0.6845, 0.7669], ["N", 0.3502, 0.8882, 0.5467], ["Si", 0.4791, 0.9377, 0.5204], ["O", 0.2977, 0.399, 0.6169], ["Si", 0.0695, 0.7122, 0.9104], ["Si", 0.1937, 0.15, 0.4346], ["N", 0.585, 0.9944, 0.1992], ["O", 0.1358, 0.7191, 0.7909], ["N", 0.5034, 0.3012, 0.5476], ["N", 0.9522, 0.6372, 0.887]]}, "run_times": ["r²SCAN and HSE06 on the channel in our DFT code, 2 runs (3 to 12 atoms): 8 to 30 s each on 16 vCPUs (AMD EPYC, Intel Xeon).", "melt, quench and vibrations of the glass with PET-MAD, 6 runs (126 atoms): 2,041 to 3,072 s each on 4 vCPUs (AMD EPYC).", "r²SCAN relaxation of the glass in our DFT code, 6 runs (126 atoms): 145 to 223 s each on 16 vCPUs (AMD EPYC).", "levels of the glass in our DFT code, once with HSE06 and twice with dielectric-dependent PBE0, 6 runs (126 atoms): 369 to 1,123 s each on 16 vCPUs (AMD EPYC, Intel Xeon).", "melt and quench of the film with PET-MAD, 16 runs (148 atoms): 1,185 to 3,159 s each on 4 vCPUs (AMD EPYC, Intel Xeon).", "relaxation of the sheet on the film with PET-MAD and D3, 16 runs (184 atoms): 229 to 668 s each on 4 vCPUs (AMD EPYC, Intel Xeon).", "r²SCAN+rVV10 relaxation of the stack in our DFT code, 16 runs (184 atoms): 61 to 153 s each on 16 vCPUs (AMD EPYC)."]}